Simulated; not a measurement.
{"formula": "VWP4", "space_group": "Cm", "property": "surface energy and work function", "of": {"face": "(2 0 -1)", "terminations": ["P, with P at 0.20 Å and V at 0.76 Å beneath it as cut", "P, with P at 0.22 Å and W at 0.77 Å beneath it as cut"]}, "method": {"name": "r²SCAN on a slab", "program": "dft", "known_error": "In our r²SCAN tests on four faces of Fe and Ni, work functions were 0.25 to 1.0 eV too low, and Fe's mean surface energy matched measurement; other magnets' are untested."}, "notes": ["The slab was started in the crystal's magnetic order, and no other was tried at the face.", "The surface stress is rough: in our test on one face of a metal, it went from 0.8 to 1.9 N/m with the mesh and the thickness.", "The moments are sizes, for each element's outermost atoms, however deep those lie. Each is within a sphere whose radius is about 0.4 of its atom's shortest bond, so a change in that bond at the face changes the value by that alone.", "The cut breaks 4.9 P–P (2.21 Å), 4.9 V–P (2.51 Å) and 4.9 W–P (2.52 Å) bonds per nm², besides 9.9 P–P (2.74 Å) contacts, for the two new faces together.", "The slab's two sides differ, so its energy and stress are their means, and any pair of numbers is in the order of the terminations.", "The slab is bare and stoichiometric. A learned potential (PET-OMat) chose its cut and starting positions, from which r²SCAN relaxed it, with its middle held. A reconstruction may have been missed, and no other thickness was tried.", "The values leave out spin–orbit coupling."], "caution": "The crystal's structure or ground state is in some doubt; see the notes after the results.", "structure": {"cell": {"a": 8.482, "b": 3.166, "c": 7.292, "beta": 119.2}, "sites": [["V", "2a", 0, 0, 0], ["W", "2a", 0.3172, 0, 0.4045], ["P", "2a", 0.0211, 0, 0.6812], ["P", "2a", 0.302, 0, 0.7369], ["P", "2a", 0.5572, 0, 0.2954], ["P", "2a", 0.7567, 0, 0.101]], "relaxed_in": "r²SCAN", "starting_structure": "a guess, made by putting other elements into another crystal's structure, and relaxing or resizing it with learned potentials", "slab": {"atoms": 18, "thickness_A": 12.7, "surface_cell": {"a": 3.17, "b": 6.59, "gamma": 76.1}}}, "values": {"mean_surface_energy_J_per_m2": 1.3, "work_function_eV": [5.43, 5.45], "mean_tensile_surface_stress_averaged_over_directions_N_per_m": 2.5, "outer_atoms_move_out_from_slab_middle_A": [{"P": 0.06}, {"P": 0.06}], "moment_within_spheres_of_topmost_atoms_μB": [{"V": 0.01}, {"V": 0.0}], "their_moment_within_spheres_in_the_crystal_μB": [{"V": 0.44}, {"V": 0.44}]}, "ground_state": {"method": "r²SCAN", "program": "dft", "energy_above_hull_meV_per_atom": 10, "magnetic_order": "ferromagnetic"}, "notes_on_the_results": {"notes": ["The remaining notes are on the crystal's structure and ground state.", "DFT often gives a metal weak moments that the real one lacks, so this one's may not be real."]}, "run_times": {"this_property": ["The learned potential PET-OMat, first guess at the structure, which DFT may not use (6 atoms): 13 s on 4 vCPUs (Intel Xeon).", "The learned potential PET-OMat, screening and relaxations of candidate slabs, 3 runs (at most 96 atoms): from 34 s (1 face) to 2.0 min (13 faces) on 16 vCPUs, summing to 3.2 min.", "r²SCAN relaxation in a fixed cell, 6 runs (spin-polarised, cell with vacuum): from 51 s (18 atoms, 72 k-points, 7 steps) to 98 s (24 atoms, 60 k-points, 6 steps) on 16 vCPUs, summing to 7.2 min.", "r²SCAN single point, 9 runs (spin-polarised): from 23 s (12 atoms, 324 k-points, cell with vacuum) to 2.1 min (6 atoms, 3,564 k-points) on 16 vCPUs, summing to 9.6 min.", "Together these used 5.4 vCPU-hours.", "These runs were for 5 cuts of its faces together."]}}